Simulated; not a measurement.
{"formula": "RbSbS2", "space_group": "P-1", "property": "effective masses", "method": {"name": "r²SCAN+rVV10 without spin–orbit coupling or phonons, as the bare bands' conductivity masses, averaged over each edge's carriers at 300 K", "program": "The DFT code and BoltzTraP2 26.3.1", "known_error": "We have no test on bands as narrow as its holes', whose masses depend strongly on the functional, and whose real carriers often hop as small polarons, while in our tests the electrons' masses of 12 semiconductors were 8% off HSE06's."}, "notes": ["A carrier's mass is the harmonic mean over directions.", "The distance to the next band is the least at one k-point, among the states within 0.1 eV of the edge.", "Spin–orbit coupling on its heavy atoms can change the masses markedly.", "Coordinates of k are in the reciprocal axes of the conventional cell.", "The remaining notes are on the crystal's structure and ground state.", "A measured crystal that otherwise matches it is reported with a distortion to a lower symmetry, which the calculated one lacks.", "The gap in r²SCAN+rVV10 is typically 20 to 30% too narrow, by our tests."], "caution": "Some of these results are doubtful; see the notes after them.", "values": {"electron_mass_mₑ": 0.83, "electron_masses_by_direction_mₑ": {"at 3° from b": 0.31, "at 3° from the normal to the bc plane": 5.1, "at 9° from c": 6.3}, "electron_density_of_states_mass_mₑ": 2.7, "effective_density_of_conduction_states_at_300_K_per_cm3": 1.1e+20, "conduction_bottom_at": "near k = (0.14, −0.48, 0.26)", "distance_to_the_next_conduction_band_eV": 0.04, "hole_mass_mₑ": 4.9, "hole_masses_by_direction_mₑ": {"at 16° from the normal to the ab plane": 2.6, "at 25° from b": 7.2, "at 7° from a": 11}, "hole_density_of_states_mass_mₑ": 5.5, "effective_density_of_valence_states_at_300_K_per_cm3": 3.2e+20, "valence_top_at": "zone-boundary point k = (0.5, 0, 0)", "distance_to_the_next_valence_band_eV": 0.02}, "structure": {"cell": {"a": 6.45, "b": 6.467, "c": 12.095, "alpha": 101.11, "beta": 99.47, "gamma": 103.97}, "sites": [["Rb", "2i", 0.1702, 0.4361, 0.3466], ["Rb", "2i", 0.2118, 0.8907, 0.0778], ["Sb", "2i", 0.2843, 0.9877, 0.5868], ["Sb", "2i", 0.3051, 0.4161, 0.8463], ["S", "2i", 0.2611, 0.0235, 0.8179], ["S", "2i", 0.2915, 0.3754, 0.6239], ["S", "2i", 0.3056, 0.4226, 0.0922], ["S", "2i", 0.3285, 0.983, 0.3665]], "relaxed_in": "r²SCAN+rVV10", "starting_structure": "a calculated one from the Materials Project"}, "ground_state": {"method": "r²SCAN+rVV10", "program": "dft", "energy_above_hull_meV_per_atom": 0, "magnetic_order": "none"}, "notes_on_the_results": {"notes": ["A check of the slopes at some points suggests that the interpolation makes the holes about 10% too light.", "The remaining notes are on the crystal's structure and ground state.", "Only estimates put some other structures of this formula higher, so one may still be lower. They rest partly on a stored DFT result in the DFT code's r²SCAN, shifted by a fit to the scale of the DFT code's r²SCAN+rVV10, and partly on a structure that a learned potential relaxed, and DFT didn't."]}, "run_times": {"this_property": ["r²SCAN+rVV10 single point with band energies, 5 runs (16 atoms, 24 k-points): from 11 s (bands at 71 k-points) to 30 s (bands at 320 k-points) on 16 vCPUs (AMD EPYC), summing to 2.0 min.", "r²SCAN+rVV10 single point with band energies (16 atoms, 24 k-points, bands at 1 k-point): 16 s on 4 vCPUs (AMD EPYC).", "BoltzTraP2, band interpolation and Boltzmann transport (16 atoms, 7 bands, 580 irreducible k-points): 8 s on 4 vCPUs (AMD EPYC).", "Together these used 33 vCPU-minutes."]}}